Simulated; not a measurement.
{"formula": "Na2LuF6", "space_group": "P1", "property": "relaxed structure and formation energy", "method": {"name": "r²SCAN", "program": "dft", "known_error": "On oxides and halides in our tests, it missed measured formation enthalpies by 0.07 eV per atom and volumes by 1% on average. Its competing phases and elements may have used any of our builds. Put on one zero, their energies agreed within 0.13 meV per atom in nine of ten, but about one magnetic run in fifty ended in another state."}, "notes": ["A learned potential took the relaxation's first steps, and DFT finished it. No distortion of lower symmetry was looked for, except any that an order of spins or orbitals brings, so the crystal may be unstable against one.", "The hull is built from a list of measured and predicted phases of these elements, in the same method. Most of those were relaxed by a learned potential and then loosely by DFT, which in a few left the potential's cell as it was.", "A label such as Na1 counts that element's sites, in the structure's order.", "The formation energy is relative to bcc Na, hcp Lu (ferromagnetic in r²SCAN, unlike the real metal; the moments lower that metal by about 25 meV per Lu atom) and F₂ molecules.", "r²SCAN puts Lu's filled 4f levels above fluorine's 2p band, so a fluoride's gap can be too narrow in r²SCAN. In our tests two Lu fluorides' gaps lay 1.2 to 1.3 eV under those with Y in place of Lu, against 0.2 to 0.3 in HSE06.", "Its gap is called direct or indirect in the zone of the magnetic cell, which is 4 times as large as the crystal's primitive cell and folds its bands.", "Where the moments lie on non-metals, the gap in r²SCAN can be far narrower than a hybrid functional's.", "r²SCAN can choose the wrong magnetic order, or give one to a crystal that really has none."], "caution": "Some of these results are doubtful; see the notes after them.", "structure": {"cell": {"a": 3.455, "b": 5.719, "c": 6.051, "alpha": 63.51, "beta": 87.04, "gamma": 86.36}, "sites": [["Na", "1a", 0, 0, 0], ["Na", "1a", 0.0267, 0.364, 0.2706], ["Lu", "1a", 0.4929, 0.6259, 0.6581], ["F", "1a", 0.0139, 0.3904, 0.6394], ["F", "1a", 0.4751, 0.6718, 0.2764], ["F", "1a", 0.4953, 0.2779, 0.0091], ["F", "1a", 0.5471, 0.0584, 0.5626], ["F", "1a", 0.9728, 0.9085, 0.4094], ["F", "1a", 0.9874, 0.6837, 0.873]], "relaxed_in": "r²SCAN", "before_relaxation": {"source": "a guess, made by putting other elements into another crystal's structure, and relaxing or resizing it with learned potentials", "space_group": "P321", "cell": {"a": 5.899, "c": 3.469}, "sites": [["Na", "2d", "1/3", "2/3", 0.4781], ["Lu", "1a", 0, 0, 0], ["F", "3e", 0.6236, 0, 0], ["F", "3f", 0.2477, 0, 0.5]]}}, "values": {"formation_energy_eV_per_atom": -3.252, "energy_above_hull_meV_per_atom": 44, "cohesive_energy_eV_per_atom": 4.56, "band_gap_eV": 0.8, "gap_is_direct": false, "least_direct_gap_eV": 0.83, "density_g_per_cm3": 5.21, "volume_Å3_per_atom": 11.86, "magnetic_order": "antiferromagnetic", "kind_of_order_is_decided_in_this_method": false, "net_moment_μB_per_formula_unit": 0.0, "dimensions_of_bonding": 3, "is_polar": true, "nearest_neighbours_Å": {"F–F": 2.04, "Lu–F": 2.17, "Na–F": 2.26}, "neighbours": {"Na1": "9 F (7 at 2.26 to 2.63 and 2 at 3.02 to 3.08 Å) [1 more F at 3.63 Å]", "Na2": "9 F at 2.29 to 2.69 Å", "Lu": "9 F at 2.17 to 2.42 Å", "F1 and F6": "2 Lu at 2.21 to 2.32 Å and 2 Na at 2.26 to 2.33 Å", "F2 and F3": "1 Lu at 2.17 to 2.21 Å and 4 Na at 2.30 to 2.69 Å", "F4": "1 F at 2.04 Å, 1 Lu at 2.29 Å and 4 Na (2 at 2.50 to 2.57 and 2 at 3.02 to 3.08 Å)", "F5": "1 F at 2.04 Å, 2 Na at 2.29 and 2.37 Å and 2 Lu at 2.35 and 2.42 Å"}, "shortest_distances_of_other_pairs_Å": {"Na–Na": 3.18, "Lu–Lu": 3.46, "Na–Lu": 3.62}, "lowest_mixture_of_other_formulas": [{"formula": "NaLuF4", "space_group": "P3", "share_of_atoms": 0.667, "formation_energy_eV_per_atom": -3.953, "structure_is_by_analogy": true}, {"formula": "NaF", "space_group": "Fm-3m", "share_of_atoms": 0.222, "formation_energy_eV_per_atom": -2.951, "structure_is_from": "the Materials Project"}, {"formula": "F2", "space_group": "C2/c", "share_of_atoms": 0.111, "formation_energy_eV_per_atom": -0.048, "structure_is_from": "the Materials Project"}], "energy_above_that_mixture_meV_per_atom": 44}, "notes_on_the_results": {"notes": ["As its structure relaxed, its spins took another pattern, or gathered on other atoms, than in any order that was first compared. In most such crystals with a gap, another of our runs found a state with parallel spins that lay nearly as low, or lower. So its lead over parallel spins may not measure their coupling, and the kind of order isn't decided.", "The crystal's relaxation began in space group P321 with 9 atoms in the primitive cell, and didn't keep that symmetry.", "Through its 9 F, each Na shares faces with 5 Na, edges with 6 Lu, and corners with 6 Na. Through its 9 F, Lu shares faces with 2 Lu, and edges with 12 Na.", "Another structure of this formula, one built by analogy with a form of Na₂CeF₆, in space group P321, lies 16 meV per atom above the crystal.", "Against the structure on which the magnetic orders were first compared, the lowest one's relaxation strains the crystal by up to 6.1% and shifts atoms by up to 0.40 Å."]}, "run_times": {"relaxation_and_ground_state": ["The learned potential PET-MAD, first guess at the structure, which DFT may not use (9 atoms): 8 s on 4 vCPUs (AMD EPYC).", "r²SCAN single point, 7 runs: from 15 s (9 atoms, 288 k-points, light settings) to 1.9 min (9 atoms, 112 k-points, spin-polarised) on 4 vCPUs (Intel Xeon), summing to 5.2 min.", "r²SCAN single point, 9 runs (spin-polarised): from 8 s (9 atoms, 1,050 k-points) to 6.8 min (36 atoms, 288 k-points) on 16 vCPUs, summing to 11 min.", "r²SCAN relaxation, 5 runs (spin-polarised): from 31 s (9 atoms, 486 k-points, 11 steps) to 7.0 min (36 atoms, 96 k-points, 14 steps) on 16 vCPUs (Intel Xeon), summing to 10 min.", "r²SCAN single point with band energies, 2 runs (36 atoms, 288 k-points, spin-polarised): 5.0 min (bands at 30 k-points) and 5.5 min (bands at 178 k-points) on 16 vCPUs (Intel Xeon).", "Together these used 9.0 vCPU-hours."]}}